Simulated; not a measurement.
{"formula": "Sr3AlP3", "space_group": "Cmce", "property": "point defect", "of": {"defect": "Si on Al's site"}, "method": {"name": "HSE06 supercell at one k-point, with the atoms held where r²SCAN+rVV10 left them after a search in PBEsol, and corrected for its size", "program": "VASP 6.6.1, with our DFT code for the band gap and the permittivities, and pydefect 0.10.1 for the correction"}, "notes": ["Charges from +1 to −1 were calculated, in a supercell of 56 atoms whose images lie 9.9 Å apart. There, at one mean-value k-point, away from Γ, VASP relaxed nine defect structures with PBEsol, and then, with r²SCAN+rVV10, the best at each charge that the defect held. A relaxation stops, often at its first step in the second functional, once it is predicted to gain under 4 meV more in the first or 8 meV in the second, and that gain is counted. One that runs out of steps may have up to 50 meV left. The size correction (after Kumagai and Oba) uses a static permittivity of 14.5 to 16.3 by axis.", "Only the nearest neighbours are listed, so longer bonds may be left out.", "A shallow level's depth isn't the hybrid's own, since the model takes its mass and permittivity from the study in r²SCAN.", "The remaining notes are on the crystal's structure and ground state.", "The gap in r²SCAN+rVV10 is typically 20 to 30% too narrow, by our tests."], "caution": "Some of these results are doubtful; see the notes after them.", "values": {"host_band_gap_eV": 1.79, "stable_charges": [1, 0], "further_charges_may_be_stable": true, "transition_levels": [{"charges": "+1/0", "above_valence_band_eV": 1.76, "below_conduction_band_eV": 0.03, "kind": "shallow donor"}]}, "structure": {"cell": {"a": 18.642, "b": 6.435, "c": 12.372}, "sites": [["Sr", "8f", 0, 0.1688, 0.1529], ["Sr", "16g", 0.1772, 0.1848, 0.8684], ["Al", "8d", 0.4159, 0, 0], ["P", "8f", 0, 0.2075, 0.4003], ["P", "16g", 0.1576, 0.2004, 0.6189]], "relaxed_in": "r²SCAN+rVV10", "starting_structure": "a calculated one from the Alexandria database"}, "ground_state": {"method": "r²SCAN+rVV10", "program": "our DFT code", "energy_above_hull_meV_per_atom": 0, "magnetic_order": "none"}, "notes_on_the_results": {"notes": ["VASP then ran HSE06 on three of the defect's structures and on the perfect cell, with the atoms held. Those are the states that were stable in r²SCAN or might become so, and the hybrid hasn't tested any other charge. The valence-band top is the perfect cell's highest level, moved by r²SCAN's step from its k-point to the true top, and the gap of 1.8 eV is HSE06's by our DFT code.", "As the Fermi level rises through the gap, the defect's charge goes from +1 to 0. (+1/0) is shallow: no deeper state of its electron was found, and a hydrogen-like model with a calculated band mass of 0.6 free-electron masses binds it by roughly 0.034 eV. No negative state was found to be stable in the gap (though the crossing (+1/−1) lies only 0.23 eV inside the conduction band).", "Counting from the valence-band top, the study from r²SCAN+rVV10's energies, in the same gap, has (+1/0) shallow, about 0.034 eV from the conduction-band bottom by a hydrogen-like model.", "At a charge of +1, it has 4 P at 2.28 Å, where Al had 4 P at 2.39 Å.", "At a charge of −1 the extra electrons spread widely from each of the search's usual starting structures that settled in PBEsol, whose conduction band lies too low. So three distorted starting structures were relaxed again at a k-point where that band lies 0.27 eV higher. The lowest structure that kept those electrons localised wasn't the best at that charge back at the usual k-point. A DX centre isn't ruled out.", "The remaining notes are on the crystal's structure and ground state.", "Learned potentials relaxed some other structures of this formula and put them higher, and DFT didn't calculate them, so one may still be lower."], "on_the_method": {"known_error": "Twenty donors' levels were 0.13 eV from measured ones on average, but the eight deeper than 0.1 eV were 0.3 off and the worst 1.2."}}, "run_times": {"this_property": ["Our DFT code, r²SCAN single point (28 atoms, 12 k-points): 15 s on 4 vCPUs (AMD EPYC).", "Our DFT code, r²SCAN single point (28 atoms, 48 k-points): 19 s on 16 vCPUs (AMD EPYC).", "Our DFT code, r²SCAN single point with band energies (28 atoms, 12 k-points, bands at 31 k-points): 17 s on 16 vCPUs (AMD EPYC).", "Our DFT code, r²SCAN single point with band energies (28 atoms, 12 k-points, bands at 4 k-points): 19 s on 4 vCPUs (AMD EPYC).", "Our DFT code, HSE06 single point (28 atoms, 12 k-points): 90 s on 32 vCPUs (AMD EPYC).", "Our DFT code, r²SCAN single point with band energies (28 atoms, 45 k-points, bands at 4 k-points): 10 s on 16 vCPUs (AMD EPYC).", "Our DFT code, r²SCAN DFPT Γ-point phonons, permittivity and Born charges with their ground state (28 atoms, 45 k-points, further k-points of its own for the field's response): 3.6 min on 16 vCPUs (AMD EPYC).", "pydefect, finite-size charge corrections, 12 runs: 2 to 4 s each on 4 vCPUs (AMD EPYC), summing to 34 s.", "Its runs, timed or not, include those on the perfect crystal, and the semilocal search for the defect's structures."]}}